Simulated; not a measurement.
{"formula": "NiFeCl6", "space_group": "C2/m", "property": "effective masses", "method": {"name": "r²SCAN+U+rVV10 without spin–orbit coupling or phonons, as the bare bands' conductivity masses, averaged over each edge's carriers at 300 K", "program": "The DFT code and BoltzTraP2 26.3.1"}, "notes": ["A carrier's mass is the harmonic mean over directions.", "The distance to the next band is the least at one k-point, among the states within 0.1 eV of the edge.", "A density-of-states mass is that of one band with both spins which would hold as many carriers.", "The moments are held in their order, which a real crystal may have lost at 300 K. Another order, even of nearly the same energy, can halve or double a heavy mass.", "These masses can depend strongly on the U, and with the same U two codes differed by a quarter in one of our tests. Real carriers in such a crystal may hop as small polarons, which are left out.", "Coordinates of k are in the reciprocal axes of the conventional cell.", "The remaining notes are on the crystal's structure and ground state.", "In our tests on five chlorides and bromides, the gap in r²SCAN with a U was up to 1.5 eV too narrow.", "r²SCAN+U+rVV10 can choose the wrong magnetic order, or give one to a crystal that really has none."], "caution": "Some of these results are doubtful; see the notes after them.", "structure": {"cell": {"a": 5.946, "b": 10.876, "c": 5.997, "beta": 111.3}, "sites": [["Ni", "2a", 0, 0, 0], ["Fe", "2d", 0, 0.5, 0.5], ["Cl", "4i", 0.3059, 0, 0.8057], ["Cl", "8j", 0.2265, 0.1487, 0.2746]], "relaxed_in": "r²SCAN+U+rVV10 (U = 2.4 eV on Ni and 2.5 eV on Fe)", "starting_structure": "a calculated one from the Alexandria database"}, "values": {"electron_mass_mₑ": 5.1, "electron_masses_by_direction_mₑ": {"at 3° from [101]": 2.1, "at 4° from [10−1]": 14, "along b": 20}, "electron_mass_within_layers_mₑ": 3.7, "electron_density_of_states_mass_mₑ": 5.7, "effective_density_of_conduction_states_at_300_K_per_cm3": 3.4e+20, "conduction_bottom_at": "near k = (0.31, 0, 0.16)", "distance_to_the_next_conduction_band_of_its_spin_eV": 2.29, "distance_to_the_conduction_bottom_of_the_other_spin_eV": 1.24, "hole_mass_mₑ": 1.3, "hole_masses_by_direction_mₑ": {"at 9° from [101]": 0.63, "along b": 1.5, "at 10° from [10−1]": 15}, "hole_mass_within_layers_mₑ": 1.2, "hole_density_of_states_mass_mₑ": 1.4, "effective_density_of_valence_states_at_300_K_per_cm3": 4.4e+19, "valence_top_at": "zone-boundary point k = (0, 1, 0)", "distance_to_the_next_valence_band_of_its_spin_eV": 0.66, "distance_to_the_valence_top_of_the_other_spin_eV": 0.37}, "ground_state": {"method": "r²SCAN+U+rVV10", "program": "dft", "energy_above_hull_meV_per_atom": 137, "magnetic_order": "ferrimagnetic", "kind_of_order_is_decided_in_this_method": false}, "notes_on_the_results": {"notes": ["The gap of these bands, 0.22 eV, is well under HSE06's, 1.06, but HSE06 can overstate the gaps of such compounds, so either may be the nearer.", "The real crystal may be a metal, without these band edges.", "The remaining notes are on the crystal's structure and ground state.", "The crystal's relaxation moved far from the starting structure.", "The magnetic order is undecided, since the lowest states are too close to rank with confidence.", "The gap depends on the order: in r²SCAN+U+rVV10 and on the same k-points, another state, with opposed spins and no net moment, has a gap that is 0.25 eV wider."], "on_the_method": {"known_error": "We have no test on magnets or on bands as narrow as its electrons', whose masses depend strongly on the functional and the U, and whose real carriers often hop as small polarons."}}, "run_times": {"this_property": ["r²SCAN+U+rVV10 single point with band energies, 6 runs (8 atoms, 240 k-points, spin-polarised): from 15 s (bands at 94 k-points) to 33 s (bands at 320 k-points) on 16 vCPUs (Intel Xeon), summing to 2.3 min.", "BoltzTraP2, band interpolation and Boltzmann transport (8 atoms, 3 bands, 613 irreducible k-points): 8 s on 4 vCPUs (AMD EPYC).", "Together these used 38 vCPU-minutes."]}}